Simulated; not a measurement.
{"formula": "CdSiAs2", "space_group": "I-42d", "property": "doping limits", "method": {"name": "r²SCAN supercells of the charged native defects, at one k-point, corrected for their size, and set against HSE06's band edges", "program": "VASP 6.6.1, with our DFT code for the band edges and the permittivity, and pydefect 0.10.1 for the correction", "known_error": "Where two crystals' limits differed by 0.75 eV or more, the one with the lower value had reached the higher measured carrier density in 26 of 26 p-type pairs, mostly against three oxides, and 36 of 47 n-type ones, and in wide gaps the limits can be too hopeful by 0.7 eV or more."}, "notes": ["The limits are from vacancies of Cd, Si and As; interstitial Cd, Si and As; the antisites As on Cd, As on Si, Cd on As, Si on Cd, Cd on Si and Si on As. Net charges are in brackets, with any spin. With its electrons paired, each is taken at its usual charges, or, if it has none, at growing charges of both signs, up to one that is too great for it, and beyond 4 only as far as its ions' full charges lead. Unpaired electrons are tried where one of those states has a level for them. A listed state needn't be the defect's stable one anywhere in the gap, and at a high charge may include carriers that the host traps beside it. The supercell has 48 atoms, and its images lie 10.8 Å apart. There, at one mean-value k-point, away from Γ, VASP relaxed 69 defect structures with PBEsol, and then, with r²SCAN, each defect's best at each charge that it held. A relaxation stops, often at its first step in the second functional, once it is predicted to gain under 4 meV more in the first or 8 meV in the second, and that gain is counted. One that runs out of steps may have up to 50 meV left. The size correction (after Kumagai and Oba) uses a static permittivity of 13.5 to 14.1 by axis.", "A limit is the Fermi level at which the first of these native defects costs nothing, and says nothing of whether a dopant dissolves or is shallow."], "values": {"host_band_gap_eV": 1.43, "p_type_limit_above_valence_band_eV": -0.35, "n_type_limit_below_conduction_band_eV": 0.03, "growth_for_these_limits": "the best for each doping"}, "structure": {"cell": {"a": 5.918, "c": 10.937}, "sites": [["Cd", "4a", 0, 0, 0], ["Si", "4b", 0, 0, 0.5], ["As", "8d", 0.2905, 0.25, 0.125]], "relaxed_in": "r²SCAN", "starting_structure": "a calculated one from the Materials Project"}, "ground_state": {"method": "r²SCAN", "program": "our DFT code", "energy_above_hull_meV_per_atom": 0, "magnetic_order": "none"}, "notes_on_the_results": {"notes": ["Aligned by the mean electrostatic potential, HSE06's valence-band top lies 0.20 eV below r²SCAN's, and its conduction-band bottom 0.15 eV above r²SCAN's, whose gap is 1.08 eV with the supercell's settings. The chemical potentials are bounded by the crystal's competing phases, calculated in our DFT code with r²SCAN at 0 K. Any lower form of its own formula is ignored.", "p-type limit: −0.35 eV, counted from the valence-band top into the gap, and so inside the band. Only with the Fermi level there would As on Si (+) and Si on Cd (2+) cost nothing. This is in the growth that favours p-type doping most, with chemical potentials, counted from the elements at 0 K, of −0.20 eV for Cd, −0.30 eV for Si and −0.16 eV for As, in equilibrium with solid Cd₃As₂ from the Materials Project.", "In that growth, with the Fermi level at the valence-band top, the formation energies, in the order in which the donors would pin it, are 0.35 eV for As on Si (+), 0.71 eV for Si on Cd (2+), 1.23 eV for interstitial Cd (2+), 1.32 eV for As on Cd (2+, spin 1/2), 2.05 eV for As on Cd (3+), 2.18 eV for Cd on As (3+), 2.26 eV for the As vacancy (3+), 3.11 eV for interstitial Si (4+), 1.67 eV for Cd on As (2+, spin 1/2), 2.60 eV for interstitial As (3+), 2.79 eV for interstitial Si (3+, spin 1/2), 2.22 eV for the As vacancy (2+, spin 1/2), 2.27 eV for interstitial As (2+, spin 1/2), 2.64 eV for interstitial Si (2+), 1.33 eV for As on Cd (+), 1.40 eV for Si on Cd (+, spin 1/2), 1.43 eV for Cd on As (+), 2.16 eV for interstitial Cd (+, spin 1/2), 2.17 eV for the As vacancy (+), 2.22 eV for interstitial As (+) and 3.43 eV for interstitial Si (+, spin 1/2). Where a defect costs more at a greater charge, by these energies it never takes that charge with the Fermi level in the gap. As on Si (+) has 4 As at 2.46 Å, where Si had 4 As at 2.37 Å.", "n-type limit: 0.03 eV, counted from the conduction-band bottom into the gap. With the Fermi level there, the Cd vacancy (2−) and Cd on Si (2−) cost nothing. By HSE06's edges that is too near the edge to tell whether n-type doping is hindered. This is in the growth that favours n-type doping most, with chemical potentials, counted from the elements at 0 K, of −0.25 eV for Cd, 0.00 eV for Si and −0.28 eV for As, in equilibrium with elemental Si.", "In that growth, with the Fermi level at the conduction-band bottom, the formation energies, in the order in which the acceptors would pin it, are −0.06 eV for the Cd vacancy (2−), −0.06 eV for Cd on Si (2−), 0.23 eV for Si on As (−), 1.02 eV for the Si vacancy (4−), 1.12 eV for the Si vacancy (3−, spin 1/2), 1.87 eV for the As vacancy (3−), 2.70 eV for the As vacancy (4−, spin 1/2), 1.43 eV for the As vacancy (2−, spin 1/2), 0.91 eV for Cd on Si (−, spin 1/2), 3.27 eV for Cd on As (3−), 2.29 eV for Cd on As (2−, spin 1/2), 1.17 eV for the Cd vacancy (−, spin 1/2), 4.70 eV for interstitial As (4−, spin 1/2), 3.99 eV for interstitial As (3−), 1.33 eV for the As vacancy (−), 3.72 eV for interstitial As (2−, spin 1/2), 1.91 eV for Cd on As (−) and 2.79 eV for interstitial As (−). Where a defect costs more at a greater charge, by these energies it never takes that charge with the Fermi level in the gap. Around the Cd vacancy (2−), its 4 nearest As (at first 2.65 Å away) move about 0.25 Å inwards.", "Cd on As (5+) and Cd on As (4+) are left out, since each doesn't hold that charge here, and takes electrons from the valence band or from distant atoms. Whether a defect holds a charge was tested only in PBEsol or r²SCAN, so a state that is left out might be held with the Fermi level between r²SCAN's band edge and HSE06's. The p-type limit lies beyond r²SCAN's own band edge, so such a state could pin the Fermi level sooner. A hole or an electron in a wide orbital that is made of a band's own states is taken to move with that band's edge from r²SCAN to HSE06. The formation energies above include that change, which is 0.40 eV for As on Cd (3+), 0.40 eV for Cd on As (3+), 0.20 eV for Cd on As (2+, spin 1/2), 0.20 eV for the Cd vacancy (−, spin 1/2), 0.15 eV for interstitial As (4−, spin 1/2), 0.29 eV for Cd on As (3−) and 0.20 eV for Cd on Si (−, spin 1/2).", "The remaining notes are on the crystal's structure and ground state.", "At its size, the gap in r²SCAN is typically 20 to 40% too narrow, by our tests, and can be under half the real one."]}, "run_times": {"this_property": ["Our DFT code, r²SCAN single point (8 atoms, 75 k-points): 4 s on 4 vCPUs (AMD EPYC).", "Our DFT code, HSE06 single point with band energies (8 atoms, 75 k-points, bands at 4 k-points): 55 s on 16 vCPUs (Intel Xeon).", "Our DFT code, r²SCAN single point with band energies (8 atoms, 5×5×5 k-mesh, bands at 4 k-points): 9 s on 4 vCPUs (AMD EPYC).", "Our DFT code, r²SCAN DFPT Γ-point phonons, permittivity and Born charges with their ground state (8 atoms, 147 k-points, 147-point k-mesh for the density and further k-points of its own for the field's response): 3.1 min on 4 vCPUs (Intel Xeon 6975P-C).", "pydefect, finite-size charge corrections, 110 runs: 2 to 4 s each on 4 vCPUs, summing to 3.9 min.", "Its runs, timed or not, include those on the perfect crystal, and any on an element, but not those behind its hull of competing phases."]}}